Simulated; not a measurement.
{"formula": "BiMnSnO6", "space_group": "P4_2nm", "property": "magnetic ground state among collinear orders", "method": {"name": "r²SCAN", "program": "dft", "known_error": "On insulators without a U in our tests, it told rightly whether a magnet has a net moment or is an antiferromagnet in 124 of 135, missed measured ordered moments by 0.4 μB on average, and gave an order to 9 of 22 that really have none. Its competing phases and elements may have used any of our builds. Put on one zero, their energies agreed within 0.13 meV per atom in nine of ten, but about one magnetic run in fifty ended in another state."}, "notes": ["The moments are spins alone, and a site's is that within a sphere whose radius is about 0.4 of its atom's shortest bond.", "A label such as O1 counts that element's sites, in the structure's order.", "The values with spin–orbit coupling rest on a further run, with no atom moved and the spins started along c. All the others leave it out."], "caution": "Some of these results are doubtful; see the notes after them.", "structure": {"cell": {"a": 4.751, "c": 9.558}, "sites": [["Bi", "2a", 0, 0, 0], ["Mn", "2a", 0, 0, 0.3316], ["Sn", "2a", 0, 0, 0.6687], ["O", "4c", 0.1759, 0.1759, 0.4917], ["O", "4c", 0.1914, 0.1914, 0.1886], ["O", "4c", 0.2125, 0.2125, 0.8258]], "relaxed_in": "r²SCAN", "starting_structure": "a calculated one from the Alexandria database"}, "values": {"magnetic_order": "antiferromagnetic", "kind_of_order_is_decided_in_this_method": true, "net_moment_μB_per_formula_unit": 0.0, "site_moments_μB": {"Bi": [0.07, -0.07], "Mn": [2.39, -2.39], "O1": [0.05, -0.05], "O2": [0.04, -0.04], "O3": [0.06, -0.06]}, "with_spin_orbit": {"sizes_of_spin_moments_μB": {"Mn": 2.39}}, "without_it_on_the_same_k_points": {"sizes_of_spin_moments_μB": {"Mn": 2.39}}, "list_of_orders": [{"order": "the ground state's order (spins opposed in half of the Mn–Mn pairs at 4.75 Å and half at 5.84 Å)", "energy_meV_per_magnetic_atom": -14.9}, {"order": "parallel spins", "energy_meV_per_magnetic_atom": 0}, {"order": "spins opposed in all of the Mn–Mn pairs at 4.75 Å and half at 5.84 Å", "energy_meV_per_magnetic_atom": 10.7}, {"order": "spins opposed in none of the Mn–Mn pairs at 4.75 Å and half at 5.84 Å", "energy_meV_per_magnetic_atom": 18.1}]}, "ground_state": {"method": "r²SCAN", "program": "dft", "energy_above_hull_meV_per_atom": 126}, "notes_on_the_results": {"notes": ["By their coarse meshes of k-points, the list's energies can be several meV off.", "Spins are opposed in half of the Mn–Mn pairs at 4.75 Å and in half at 5.84 Å. The spins form (100) layers 2.4 Å apart, two up and two down.", "This is the lowest state found from 13 collinear starts. The list's distances and energies, per Mn, are from rougher runs with fewer k-points, on the structure relaxed from parallel spins. With the two compared states relaxed and with the full k-points, this state lies 17.6 meV per Mn below parallel spins. The list leaves out further states, from +21 up.", "By our own fit to the orders' energies, the couplings compete. So a non-collinear order, which this search leaves out, may be lower on the undistorted crystal, although this order's distortion can make up for that.", "In its magnetic order, a distortion shifts atoms by up to 0.01 Å, which is averaged out in the structure that is given.", "The ground state's band edges weren't searched for again with spin–orbit coupling, so its gap with that may be too wide.", "Without a U, the gap in r²SCAN of a compound with moments on an open d shell can be several times too narrow."]}}